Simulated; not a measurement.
{"material": "amorphous Dy₂Ti₂O₇ on Ge₇Sn", "family": "amorphous insulators on silicon, germanium and other cubic channels", "design": {"channel": "Ge7Sn", "host": "Dy", "guest": "Ti", "share": 0.5, "nitrogen": 0}, "what": "one cell of amorphous Dy₂Ti₂O₇", "formula": "Dy18Ti18O63", "method": "Quenched from the melt with the learned potential PET-MAD, which also gave the vibrations, and relaxed with its cell in r²SCAN (our DFT code). The gap with vibrations is from one snapshot, so its difference from the gap at rest is noisy. A gap is at Γ. It passes over one filled level for every 20 anions, and up to as many empty ones that are spread over fewer than ten atoms. The optical permittivity is from r²SCAN in VASP.", "check_against_measurements": {"summary": "This method failed its check, against internal photoemission from one group on 12 channels and photoemission from seven groups on silicon. Between channels, a change in the insulator's conduction edge over the channel's valence edge was 0.68 eV off (root mean square), where 0.5 was allowed and predicting no change gives 0.70. A change of insulator was 0.69 eV off for electrons, against 0.64, and 0.87 for holes, against 0.92. Without silica, both were about twice as far off as predicting no change. Against internal photoemission, the conduction edges of insulators other than silica lay 0.5 eV too low on silicon, on average, and 0.5 eV too high on germanium. Barriers for holes were 0.7 eV too high on average, and Al₂O₃'s and HfO₂'s on silicon 0.9 to 2.3 eV too high. Nine of the alloy channels weren't compared, SiGe among them. The channel's gap, which the barrier for electrons subtracts, is unchecked, as are the density, the permittivity and the bonds.", "properties": {}}, "known_limit": "Where our DFT code holds a lanthanide's 4f shell in the core, it uses pslibrary's PAW files with an added f projector. That projector was set by agreement with VASP, so a repeat in VASP isn't wholly independent.", "caveats": ["The learned potential treated Dy as Y. DFT has Dy with its 4f shell in the core, so the edges leave out any 4f levels.", "By our own rule, a cell is partly crystallised if its cations' strongest Bragg peak is over half a perfect crystal's. Glassy ones have 0.15 to 0.4 of it, and some lie between.", "The hybrid's gaps of these glasses can miss those of real films by about 2 eV either way. Silica's is 9.9 eV against a measured 8.9 (Afanas'ev and Stesmans, 2000)."], "quench_ps": 14.4, "partly_crystallised": false, "density_g_cm3": 6.1, "optical_permittivity_zz": 4.35, "gap_ev": {"r2scan": 3.661, "hse06": 4.928, "dielectric_dependent_pbe0": 5.5, "dielectric_dependent_pbe0_with_vibrations": 5.185}, "cations": {"Dy": {"anions_around": 7.167, "median_bond_angstrom": 2.339}, "Ti": {"anions_around": 5.222, "median_bond_angstrom": 1.912}}, "largest_force_left_ev_angstrom": 0.032, "structure_from_learned_potential": {"lattice_angstrom": [[10.942, 0.0, 0.0], [0.0, 10.942, 0.0], [0.0, 0.0, 10.942]], "sites_fractional": [["Dy", 0.027, 0.9361, 0.3395], ["Dy", 0.4322, 0.9494, 0.5469], ["Dy", 0.4945, 0.4572, 0.1478], ["Ti", 0.9426, 0.8957, 0.8514], ["Ti", 0.2416, 0.9407, 0.0968], ["O", 0.0793, 0.8445, 0.7516], ["O", 0.3957, 0.3756, 0.9855], ["Dy", 0.5088, 0.6297, 0.4216], ["O", 0.8336, 0.9835, 0.3905], ["O", 0.2273, 0.9905, 0.5909], ["O", 0.8999, 0.2901, 0.4421], ["O", 0.0609, 0.2669, 0.9861], ["O", 0.9122, 0.7914, 0.2518], ["Dy", 0.4594, 0.2293, 0.3775], ["O", 0.1451, 0.4286, 0.802], ["O", 0.6748, 0.7697, 0.3587], ["O", 0.3399, 0.8221, 0.7006], ["O", 0.8396, 0.2194, 0.9933], ["Ti", 0.1137, 0.2697, 0.8144], ["O", 0.6456, 0.0915, 0.0791], ["Ti", 0.7289, 0.7602, 0.6979], ["O", 0.9982, 0.7745, 0.9764], ["Dy", 0.4242, 0.7575, 0.88], ["O", 0.9235, 0.0917, 0.199], ["Ti", 0.9511, 0.3758, 0.5913], ["O", 0.3646, 0.787, 0.4258], ["Ti", 0.7679, 0.6647, 0.2488], ["Ti", 0.7434, 0.8712, 0.47], ["O", 0.8504, 0.5636, 0.3705], ["O", 0.6074, 0.2907, 0.2494], ["O", 0.619, 0.7748, 0.8232], ["O", 0.1372, 0.6312, 0.3145], ["O", 0.6316, 0.6281, 0.6024], ["O", 0.6405, 0.4855, 0.8066], ["O", 0.2645, 0.8825, 0.9473], ["Ti", 0.9702, 0.1086, 0.0195], ["Ti", 0.0226, 0.7021, 0.1231], ["O", 0.3695, 0.8529, 0.1843], ["O", 0.128, 0.0652, 0.097], ["O", 0.7093, 0.7605, 0.1137], ["Ti", 0.7065, 0.2494, 0.1137], ["O", 0.3756, 0.6045, 0.2506], ["O", 0.5813, 0.9868, 0.2818], ["O", 0.8854, 0.4847, 0.9108], ["Dy", 0.2735, 0.4498, 0.638], ["Dy", 0.0005, 0.6355, 0.4812], ["Ti", 0.4715, 0.4687, 0.8714], ["O", 0.2976, 0.2943, 0.4816], ["Dy", 0.9654, 0.4205, 0.0823], ["O", 0.4364, 0.0511, 0.7455], ["O", 0.0982, 0.8168, 0.4793], ["Dy", 0.7383, 0.3992, 0.3757], ["O", 0.9303, 0.5275, 0.6485], ["O", 0.2523, 0.1919, 0.8822], ["O", 0.0821, 0.1255, 0.3989], ["O", 0.8435, 0.7721, 0.5547], ["O", 0.03, 0.0489, 0.8664], ["Ti", 0.5153, 0.1884, 0.7015], ["Ti", 0.9728, 0.227, 0.3039], ["Ti", 0.4906, 0.9746, 0.1467], ["O", 0.9525, 0.2805, 0.7308], ["O", 0.874, 0.5969, 0.1251], ["O", 0.6502, 0.1755, 0.7963], ["O", 0.8469, 0.7064, 0.8055], ["O", 0.174, 0.2083, 0.6641], ["Dy", 0.7659, 0.9434, 0.1917], ["Ti", 0.6144, 0.4632, 0.6313], ["Dy", 0.2538, 0.2451, 0.076], ["O", 0.3718, 0.5701, 0.7931], ["O", 0.5195, 0.906, 0.9953], ["O", 0.1512, 0.6392, 0.6468], ["O", 0.1003, 0.5717, 0.0588], ["O", 0.4689, 0.3598, 0.7084], ["O", 0.6555, 0.3743, 0.0226], ["O", 0.0885, 0.3237, 0.2327], ["O", 0.5396, 0.1461, 0.5467], ["O", 0.3398, 0.0736, 0.4101], ["O", 0.637, 0.5512, 0.2608], ["Dy", 0.229, 0.4507, 0.3463], ["Dy", 0.2342, 0.0168, 0.7908], ["Dy", 0.7272, 0.6253, 0.9583], ["Ti", 0.1852, 0.7997, 0.6261], ["O", 0.3408, 0.544, 0.4859], ["O", 0.7524, 0.3772, 0.6097], ["O", 0.558, 0.4268, 0.4718], ["O", 0.6275, 0.8842, 0.5897], ["O", 0.8412, 0.3183, 0.213], ["O", 0.8086, 0.9265, 0.7591], ["Dy", 0.6639, 0.9958, 0.8906], ["Dy", 0.7812, 0.3336, 0.8308], ["O", 0.3615, 0.0786, 0.1222], ["Dy", 0.028, 0.6031, 0.8208], ["O", 0.3548, 0.3387, 0.2334], ["Ti", 0.2798, 0.7343, 0.2918], ["Ti", 0.2146, 0.1434, 0.5042], ["O", 0.0904, 0.4319, 0.5073], ["O", 0.517, 0.5934, 0.9856], ["O", 0.8532, 0.9711, 0.9933], ["O", 0.1449, 0.8307, 0.194]]}, "structure_after_r2scan": {"lattice_angstrom": [[11.012, -0.182, -0.127], [-0.182, 10.808, -0.095], [-0.127, -0.095, 10.972]], "sites_fractional": [["Dy", 0.0305, 0.9341, 0.3431], ["Dy", 0.4244, 0.9489, 0.5554], ["Dy", 0.4998, 0.4564, 0.1497], ["Ti", 0.9318, 0.8954, 0.8491], ["Ti", 0.2443, 0.9373, 0.0994], ["O", 0.0744, 0.8418, 0.7567], ["O", 0.403, 0.3687, 0.9835], ["Dy", 0.5146, 0.6358, 0.4238], ["O", 0.8414, 0.9877, 0.3881], ["O", 0.2318, 0.0193, 0.6124], ["O", 0.9041, 0.2894, 0.4492], ["O", 0.0682, 0.2691, 0.9852], ["O", 0.9157, 0.7921, 0.2482], ["Dy", 0.4618, 0.226, 0.3765], ["O", 0.1402, 0.4375, 0.8088], ["O", 0.684, 0.7787, 0.3507], ["O", 0.3319, 0.8251, 0.7028], ["O", 0.8462, 0.2286, 0.9966], ["Ti", 0.1057, 0.2764, 0.8122], ["O", 0.6495, 0.0926, 0.0758], ["Ti", 0.7192, 0.7562, 0.6902], ["O", 0.9864, 0.7715, 0.9727], ["Dy", 0.4269, 0.7545, 0.881], ["O", 0.9359, 0.0911, 0.1937], ["Ti", 0.9888, 0.3538, 0.5879], ["O", 0.3715, 0.7896, 0.4244], ["Ti", 0.7692, 0.6634, 0.2475], ["Ti", 0.7457, 0.8787, 0.4712], ["O", 0.8533, 0.5639, 0.3674], ["O", 0.6087, 0.2905, 0.2471], ["O", 0.6149, 0.7781, 0.8184], ["O", 0.1483, 0.6344, 0.3242], ["O", 0.631, 0.6209, 0.5998], ["O", 0.6355, 0.4847, 0.8058], ["O", 0.2674, 0.8673, 0.954], ["Ti", 0.9704, 0.1104, 0.0163], ["Ti", 0.0162, 0.7049, 0.1188], ["O", 0.3722, 0.8577, 0.1876], ["O", 0.135, 0.0619, 0.0793], ["O", 0.7139, 0.7567, 0.112], ["Ti", 0.7082, 0.2548, 0.1141], ["O", 0.3799, 0.6019, 0.2526], ["O", 0.5862, 0.9979, 0.2808], ["O", 0.8848, 0.4877, 0.9078], ["Dy", 0.27, 0.4518, 0.6396], ["Dy", 0.0061, 0.6256, 0.4796], ["Ti", 0.4731, 0.4687, 0.8716], ["O", 0.3061, 0.297, 0.4788], ["Dy", 0.9615, 0.4165, 0.08], ["O", 0.4441, 0.037, 0.7719], ["O", 0.0965, 0.8201, 0.4878], ["Dy", 0.7409, 0.3983, 0.3861], ["O", 0.9373, 0.5026, 0.6393], ["O", 0.2498, 0.1984, 0.8586], ["O", 0.083, 0.1288, 0.3994], ["O", 0.8382, 0.7749, 0.5541], ["O", 0.026, 0.0472, 0.8633], ["Ti", 0.5049, 0.1829, 0.7177], ["Ti", 0.9756, 0.2287, 0.3036], ["Ti", 0.4951, 0.9803, 0.1449], ["O", 0.9463, 0.2707, 0.7375], ["O", 0.8707, 0.5922, 0.1238], ["O", 0.6453, 0.1783, 0.8037], ["O", 0.84, 0.704, 0.7958], ["O", 0.1429, 0.259, 0.6374], ["Dy", 0.7662, 0.9428, 0.1917], ["Ti", 0.5961, 0.4511, 0.6274], ["Dy", 0.2594, 0.2444, 0.0661], ["O", 0.3733, 0.5688, 0.7931], ["O", 0.5267, 0.8972, 0.0039], ["O", 0.1472, 0.6366, 0.6508], ["O", 0.0968, 0.575, 0.0628], ["O", 0.4575, 0.3543, 0.7099], ["O", 0.665, 0.3862, 0.0288], ["O", 0.0872, 0.3271, 0.2339], ["O", 0.5209, 0.1409, 0.5611], ["O", 0.3313, 0.0685, 0.4095], ["O", 0.6377, 0.552, 0.2708], ["Dy", 0.2418, 0.4533, 0.3461], ["Dy", 0.2331, 0.0061, 0.8104], ["Dy", 0.7295, 0.622, 0.9553], ["Ti", 0.1767, 0.7981, 0.6349], ["O", 0.3532, 0.5472, 0.4958], ["O", 0.725, 0.3632, 0.6133], ["O", 0.552, 0.4183, 0.462], ["O", 0.6188, 0.8775, 0.58], ["O", 0.842, 0.3169, 0.2213], ["O", 0.8012, 0.9288, 0.7554], ["Dy", 0.6572, 0.9931, 0.8867], ["Dy", 0.7811, 0.3357, 0.8184], ["O", 0.3658, 0.0802, 0.1116], ["Dy", 0.0209, 0.6048, 0.817], ["O", 0.3577, 0.334, 0.2307], ["Ti", 0.286, 0.7347, 0.2902], ["Ti", 0.2177, 0.1501, 0.5023], ["O", 0.1044, 0.4428, 0.4937], ["O", 0.5196, 0.5943, 0.9871], ["O", 0.8497, 0.972, 0.9893], ["O", 0.1456, 0.8322, 0.1968]]}, "run_times": ["r²SCAN and HSE06 on the channel's crystal in our DFT code (8 atoms): 55 s on 16 vCPUs (Intel Xeon).", "melt, quench and vibrations of the glass with PET-MAD, 6 runs (99 atoms): 981 to 2,025 s each on 4 vCPUs (AMD EPYC, Intel Xeon).", "r²SCAN relaxation of the glass in our DFT code, 6 runs (99 atoms): 337 to 877 s each on 16 vCPUs (Intel Xeon).", "levels of the glass in our DFT code, once with HSE06 and twice with dielectric-dependent PBE0, 6 runs (99 atoms): 221 to 530 s each on 16 vCPUs (AMD EPYC, Intel Xeon).", "melt and quench of the insulator on the channel with PET-MAD, 10 runs (236 atoms): 574 to 1,165 s each on 16 vCPUs (AMD EPYC, Intel Xeon).", "r²SCAN relaxation of the stack in our DFT code, 10 runs (236 atoms): 508 to 1,145 s each on 16 vCPUs (Intel Xeon)."]}